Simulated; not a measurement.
{"formula": "Ce4WO10", "space_group": "I4/m", "property": "relaxed structure and formation energy", "method": {"name": "r²SCAN+U (U = 1 eV on Ce and 3 eV on W)", "program": "dft", "known_error": "On oxides and halides of Ce and uranium in our tests, it missed measured formation enthalpies by 0.04 eV per atom on average."}, "notes": ["A learned potential took the relaxation's first steps, and DFT finished it. No distortion of lower symmetry was looked for, except any that an order of spins or orbitals brings, so the crystal may be unstable against one.", "The values with spin–orbit coupling rest on a further run, with no atom moved and the spins started along c. All the others leave it out.", "The hull is built from a list of measured and predicted phases of these elements, in the same method. Most of those were relaxed by a learned potential and then loosely by DFT, which in a few left the potential's cell as it was.", "The energies of the metals with a U, and of O₂, F₂ and Cl₂, each have a shift that is fitted to measured formation enthalpies.", "A label such as O1 counts that element's sites, in the structure's order.", "The formation energy is relative to Ce's fitted energy, W's fitted energy and O₂'s fitted energy.", "Our list of phases has no other structure of this formula, so none was compared.", "The formation energy isn't corrected for spin–orbit coupling.", "The gap in r²SCAN+U may be too narrow, but a U on Mo or W can also open a gap in a crystal that is really a metal.", "The magnetic orders were compared without spin–orbit coupling, which is strong on W, and can change which is lowest.", "r²SCAN+U can choose the wrong magnetic order, or give one to a crystal that really has none."], "caution": "Some of these results are doubtful; see the notes after them.", "values": {"formation_energy_eV_per_atom": -3.347, "energy_above_hull_meV_per_atom": 116, "band_gap_eV": 1.21, "gap_is_direct": false, "least_direct_gap_eV": 1.26, "density_g_per_cm3": 7.86, "volume_Å3_per_atom": 12.73, "magnetic_order": "ferromagnetic", "kind_of_order_is_decided_in_this_method": true, "net_moment_μB_per_formula_unit": 2.0, "band_gap_with_spin_orbit_eV": 1.14, "dimensions_of_bonding": 3, "is_polar": false, "nearest_neighbours_Å": {"W–O": 2.2, "Ce–O": 2.32}, "neighbours": {"Ce": "8 O at 2.32 to 2.37 Å [CeO₈ cube]", "W": "8 O at 2.20 Å [WO₈ cube]", "O1": "4 Ce at 2.34 Å", "O2": "1 W at 2.20 Å and 3 Ce (1 at 2.32, 1 at 2.35 and 1 at 2.37 Å)"}, "shortest_distances_of_other_pairs_Å": {"Ce–Ce": 3.75, "Ce–W": 3.77}, "lowest_mixture_of_other_formulas": [{"formula": "Ce2WO6", "space_group": "P2_12_12_1", "share_of_atoms": 0.6, "formation_energy_eV_per_atom": -3.26, "structure_is_by_analogy": true}, {"formula": "CeO2", "space_group": "Fm-3m", "share_of_atoms": 0.4, "formation_energy_eV_per_atom": -3.768, "structure_is_from": "the Materials Project"}], "energy_above_that_mixture_meV_per_atom": 116}, "structure": {"cell": {"a": 8.451, "c": 5.349}, "sites": [["Ce", "8h", 0.2028, 0.399, 0], ["W", "2a", 0, 0, 0], ["O", "4d", 0, 0.5, 0.25], ["O", "16i", 0.0977, 0.1895, 0.2375]], "relaxed_in": "r²SCAN+U (U = 1 eV on Ce and 3 eV on W)", "before_relaxation": {"source": "a calculated one from the Alexandria database", "space_group": "I4/m", "cell": {"a": 8.515, "c": 5.388}, "sites": [["Ce", "8h", 0.2023, 0.3992, 0], ["W", "2a", 0, 0, 0], ["O", "4d", 0, 0.5, 0.25], ["O", "16i", 0.0981, 0.1911, 0.2396]]}}, "notes_on_the_results": {"notes": ["Through its 8 O, Ce shares edges with 9 Ce and 3 W. Through its 8 O, W shares edges with 12 Ce.", "Occupations of the f and d shells' natural orbitals, out of 1 for each spin, with U = 1 eV on Ce and 3 eV on W: Ce, majority 0.14, 0.07 × 3, 0.04, 0.03 × 2 and minority 0.14, 0.07, 0.06, 0.05, 0.04, 0.03 × 2; W, majority 0.97 × 2, 0.30 × 3 and minority 0.26 × 3, 0.11 × 2.", "The electrons with a U may settle in several states, and this is the lowest that a search found in this cell.", "The band gap is indirect, from the zone-boundary point k = (0.5, 0.5, 0) to the zone-boundary point k = (0.5, 0, 0.5). Both edges of the gap belong to the majority spin. The least direct gap within one spin lies at the zone-boundary point k = (0.5, 0.5, 0). Here k is in the reciprocal axes of the conventional cell."]}, "run_times": {"relaxation_and_ground_state": ["The learned potential PET-MAD, first guess at the structure, which DFT may not use (15 atoms): 15 s on 4 vCPUs (Intel Xeon).", "r²SCAN+U single point, 8 runs: from 14 s (15 atoms, 32 k-points, light settings) to 66 s (30 atoms, 16 k-points, spin-polarised, light settings) on 4 vCPUs, summing to 4.5 min.", "r²SCAN+U single point, 5 runs (spin-polarised): from 47 s (15 atoms, 256 k-points) to 6.9 min (60 atoms, 64 k-points) on 16 vCPUs (Intel Xeon), summing to 13 min.", "r²SCAN+U search for the lowest filling of the orbitals, 2 runs (15 atoms, 3×3×3 k-mesh, spin-polarised, light settings): 22 to 66 s each on 4 vCPUs (Intel Xeon).", "r²SCAN+U relaxation (15 atoms, 96 k-points, spin-polarised, 6 steps): 74 s on 16 vCPUs (Intel Xeon).", "r²SCAN+U single point with band energies, 3 runs (15 atoms, 256 k-points, spin-polarised): from 36 s (bands at 34 k-points) to 46 s (bands at 17 k-points) on 16 vCPUs (Intel Xeon), summing to 2.0 min.", "r²SCAN+U single point with band energies (15 atoms, 32 k-points, bands at 15 k-points, spin-polarised): 38 s on 4 vCPUs (Intel Xeon).", "r²SCAN+U+SOC single point with band energies (15 atoms, 32 k-points, bands at 15 k-points): 62 s on 16 vCPUs (Intel Xeon).", "Together these used 5.0 vCPU-hours."]}}